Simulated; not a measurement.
{"formula": "GdScO3", "space_group": "Imma", "property": "altermagnetism and spin splitting", "method": {"name": "r²SCAN", "program": "dft", "known_error": "Its classing of a given order agreed with a second analysis for all 137 antiferromagnets in our tests, so it is as sure as the calculated order and structure."}, "notes": ["The remaining notes are on the crystal's structure and ground state.", "The gap in r²SCAN is typically 20 to 30% too narrow, by our tests.", "r²SCAN can choose the wrong magnetic order, or give one to a crystal that really has none."], "values": {"is_altermagnet": false, "largest_spin_moment_within_a_sphere_μB": 6.84}, "structure": {"cell": {"a": 5.622, "b": 8.094, "c": 5.574}, "sites": [["Gd", "4e", 0, 0.25, 0.4702], ["Sc", "4a", 0, 0, 0], ["O", "4e", 0, 0.25, 0.8724], ["O", "8g", 0.25, 0.0737, 0.25]], "relaxed_in": "r²SCAN", "starting_structure": "a calculated one from the Open Quantum Materials Database"}, "ground_state": {"method": "r²SCAN", "program": "dft", "energy_above_hull_meV_per_atom": 54, "magnetic_order": "antiferromagnetic"}, "notes_on_the_results": {"notes": ["In the calculated order, spins are opposed in all of the Gd–Gd pairs at 3.73 Å and in all at 4.06 Å. The real crystal's pattern can be another.", "It isn't an altermagnet, since an inversion takes one spin's atoms to the other's, which makes the two spins' bands the same at every k-point. None of the orders that were searched is one.", "The remaining notes are on the crystal's structure and ground state.", "The crystal lies 54 meV per atom above another structure of this formula, a measured one (COD 1539552) in space group Pnma."]}}